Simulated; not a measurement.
{"formula": "Tl2HgPdF6", "space_group": "Fm-3m", "property": "magnetic ground state among collinear orders", "method": {"name": "r²SCAN", "program": "dft", "known_error": "On insulators without a U in our tests, it told rightly whether a magnet has a net moment or is an antiferromagnet in 124 of 135, missed measured ordered moments by 0.4 μB on average, and gave an order to 9 of 22 that really have none. Its competing phases and elements may have used any of our builds. Put on one zero, their energies agreed within 0.13 meV per atom in nine of ten, but about one magnetic run in fifty ended in another state."}, "notes": ["The moments are spins alone, and a site's is that within a sphere whose radius is about 0.4 of its atom's shortest bond.", "The values with spin–orbit coupling rest on a further run, with no atom moved and the spins started along c. All the others leave it out."], "caution": "Some of these results are doubtful; see the notes after them.", "structure": {"cell": {"a": 8.831}, "sites": [["Tl", "8c", 0.25, 0.25, 0.25], ["Hg", "4a", 0, 0, 0], ["Pd", "4b", 0.5, 0.5, 0.5], ["F", "24e", 0.2573, 0, 0]], "relaxed_in": "r²SCAN", "starting_structure": "a calculated one from the Open Quantum Materials Database"}, "values": {"magnetic_order": "antiferromagnetic", "kind_of_order_is_decided_in_this_method": true, "net_moment_μB_per_formula_unit": 0.0, "site_moments_μB": {"Pd": [1.3, -1.3], "F": [0.05, -0.05]}, "with_spin_orbit": {"sizes_of_spin_moments_μB": {"Pd": 1.29}}, "without_it_on_the_same_k_points": {"sizes_of_spin_moments_μB": {"Pd": 1.3}}, "list_of_orders": [{"order": "the ground state's order (spins opposed in 2/3 of the Pd–Pd pairs at 6.25 Å)", "energy_meV_per_magnetic_atom": -70}, {"order": "spins opposed in half of the Pd–Pd pairs at 6.25 Å", "energy_meV_per_magnetic_atom": -47}, {"order": "parallel spins", "energy_meV_per_magnetic_atom": 0}, {"order": "no moments", "energy_meV_per_magnetic_atom": 551}]}, "ground_state": {"method": "r²SCAN", "program": "dft", "energy_above_hull_meV_per_atom": 37}, "notes_on_the_results": {"notes": ["By their coarse meshes of k-points, the list's energies can be several meV off.", "Spins are opposed in 2/3 of the Pd–Pd pairs at 6.24 Å and in none at 8.83 Å. The spins form alternating (100) layers, 4.4 Å apart. With its spins parallel, the net moment is 2.00 μB per formula unit, which counts the spin outside the spheres too.", "This is the lowest state found from four collinear starts. The list's distances and energies, per Pd, are from rougher runs with fewer k-points, on the structure relaxed from parallel spins. With the two compared states relaxed and with the full k-points, this state lies 73 meV per Pd below parallel spins. In the list, the state at +551 is a metal.", "In its magnetic order, a distortion strains the crystal by up to 0.5%, which is averaged out in the structure that is given.", "Without a U, the gap in r²SCAN of a compound with moments on an open d shell can be several times too narrow."]}}